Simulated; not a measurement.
{"formula": "Ag2CdGeO4", "space_group": "I-4", "property": "electric field gradients and quadrupole couplings", "method": {"name": "r²SCAN", "program": "dft", "known_error": "In our tests on 74 crystals, 83 quadrupole couplings of various elements lay typically 10% from the measured ones, and within 25% four times in five, though small ones can be far off."}, "notes": ["The gradients are for atoms at rest. Vzz is the tensor's principal value of largest size. A coupling is the size of eQVzz/h, for the isotope's tabulated quadrupole moment Q (Stone, IAEA, INDC(NDS)-0833, 2021). A site's number counts its element's sites in the structure's order.", "The remaining notes are on the crystal's structure and ground state.", "r²SCAN puts Cu's and Ag's filled d levels too high, so such a compound's gap is typically 0.8 to 1.5 eV too narrow, and can close."], "caution": "Some of these results are doubtful; see the notes after them.", "structure": {"cell": {"a": 5.94, "c": 6.317}, "sites": [["Ag", "2a", 0, 0, 0], ["Ag", "2c", 0, 0.5, 0.25], ["Cd", "2b", 0, 0, 0.5], ["Ge", "2d", 0, 0.5, 0.75], ["O", "8g", 0.1602, 0.3208, 0.5863]], "relaxed_in": "r²SCAN", "starting_structure": "a calculated one from the Alexandria database"}, "values": {"sites": {"Ag1": {"Vzz_1e21_V_per_m2": 19.5, "asymmetry": 0.0}, "Ag2": {"Vzz_1e21_V_per_m2": -6.5, "asymmetry": 0.0}, "Cd": {"Vzz_1e21_V_per_m2": 20.4, "asymmetry": 0.0}, "Ge": {"Vzz_1e21_V_per_m2": -0.82, "asymmetry": 0.0, "isotope": "73Ge", "quadrupole_coupling_size_MHz": 3.89, "highest_NQR_line_MHz": 0.648}, "O": {"Vzz_1e21_V_per_m2": 6.39, "asymmetry": 0.78, "Vzz_axis": "towards a neighbouring Ge", "isotope": "17O", "quadrupole_coupling_size_MHz": 3.95, "highest_NQR_line_MHz": 1.08}}}, "ground_state": {"method": "r²SCAN", "program": "dft", "energy_above_hull_meV_per_atom": 72, "magnetic_order": "none"}, "notes_on_the_results": {"notes": ["By Löwdin's projections, O's p orbital along the axis of Vzz holds 1.60 electrons, and the two across it 1.77 each on average. These counts move charge from anions to cations, so they compare only between sites with like neighbours, and to about 0.03 electron. In our tests an imbalance of under 0.2 electron followed the gradient poorly.", "At Ag1, Ag2, Cd and Ge, a coarser mesh of k-points may change the gradient by up to a quarter, or by 0.04 × 10²¹ V/m² where it is small."]}, "run_times": {"this_property": ["r²SCAN single point with electric field gradients, 2 runs (8 atoms): 14 s (12×12×12 k-mesh) and 24 s (4,000 k-points) on 16 vCPUs (AMD EPYC).", "r²SCAN single point (8 atoms, 864 k-points): 25 s on 4 vCPUs (AMD EPYC).", "Together these used 12 vCPU-minutes."]}}